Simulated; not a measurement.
{"formula": "Ba3Nb6Si4O26", "space_group": "P-62m", "property": "Bader charges", "method": {"name": "r²SCAN, with Bader's analysis of the density", "program": "our DFT code", "known_error": "In our tests on over 100 crystals, our DFT code's and VASP's mean charges of an element differed by 0.01 e in the median, and by about 0.3 e at most, in perchlorates, where our DFT code's match a calculation with all the electrons."}, "notes": ["Sites are numbered by element in the order of the structure's list, and are given only where an element's atoms differ by 0.05 e or more.", "A Bader charge is not an oxidation state: in a salt it's usually smaller, and in an alloy it also counts how the atoms share the space.", "Our own script averages the atoms' charges, and gives any maximum of the density on a bond between two like atoms of a non-metal or metalloid to those atoms.", "The remaining notes are on the crystal's structure and ground state.", "The gap in r²SCAN is typically 20 to 30% too narrow, by our tests."], "values": {"mean_charges_e": {"Ba": 1.67, "Nb": 2.95, "Si": 3.34, "O": -1.39}, "charges_of_unlike_sites_e": {"O1": -1.69, "O2": -1.22, "O3": -1.15, "O4": -1.19, "O5": -1.53}, "mean_basin_volumes_Å3": {"Ba": 23.0, "Nb": 8.9, "Si": 2.8, "O": 15.3}}, "structure": {"cell": {"a": 9.05, "c": 7.713}, "sites": [["Ba", "3f", 0.3978, 0, 0], ["Nb", "6i", 0.7619, 0, 0.2565], ["Si", "4h", "1/3", "2/3", 0.2924], ["O", "2d", "1/3", "2/3", 0.5], ["O", "3f", 0.7746, 0, 0], ["O", "3g", 0.7156, 0, 0.5], ["O", "6i", 0.1772, 0, 0.2703], ["O", "12l", 0.1837, 0.696, 0.2138]], "relaxed_in": "r²SCAN", "starting_structure": "a measured one from the Crystallography Open Database"}, "ground_state": {"method": "r²SCAN", "program": "our DFT code", "energy_above_hull_meV_per_atom": 0, "magnetic_order": "none"}, "notes_on_the_results": {"notes": ["The basins leave out 3% of the cell, where the density is under 0.001 electrons per bohr³."]}, "run_times": {"this_property": ["Our DFT code, r²SCAN single point with Bader charges (39 atoms, 80 k-points): 24 s on 16 vCPUs (AMD EPYC)."]}}